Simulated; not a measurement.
{"formula": "Cs4Au2O", "space_group": "C2/m", "property": "relaxed structure and formation energy", "method": {"name": "r²SCAN", "program": "our DFT code", "known_error": "On alloys and other crystals with few anions or none in our tests, it missed measured formation enthalpies by 0.05 eV per atom and volumes by 1.5% on average. Its competing phases and elements may have used any of our builds. Put on one zero, their energies agreed within 0.13 meV per atom in nine of ten, but about one magnetic run in fifty ended in another state."}, "notes": ["A learned potential took the relaxation's first steps, and DFT finished it. No distortion of lower symmetry was looked for, except any that an order of spins or orbitals brings, so the crystal may be unstable against one.", "The values with spin–orbit coupling rest on a further run, with no atom moved. All the others leave it out. In our tests on six compounds, our DFT code and VASP differed by 0.01 eV per atom on average in the coupling's effect on the formation energy.", "The hull is built from a list of measured and predicted phases of these elements, in the same method. Most of those were relaxed by a learned potential and then loosely by DFT, which in a few left the potential's cell as it was.", "In our tests the cohesive energies of 22 transition metals missed by 0.4 eV per atom on average, and a compound carries its elements' errors in proportion.", "A label such as Cs1 counts that element's sites, in the structure's order.", "The formation energy is relative to bcc Cs, fcc Au and O₂ molecules.", "Our list of phases has no other structure of this formula, so none was compared.", "In an intermetallic compound, boride, carbide or silicide of a transition metal, the gap in r²SCAN can be too wide as well as too narrow."], "structure": {"cell": {"a": 13.925, "b": 4.473, "c": 9.512, "beta": 115.53}, "sites": [["Cs", "4i", 0.0606, 0, 0.3273], ["Cs", "4i", 0.3536, 0, 0.9532], ["Au", "4i", 0.3493, 0, 0.3375], ["O", "2a", 0, 0, 0]], "relaxed_in": "r²SCAN", "before_relaxation": {"source": "a calculated one from the Alexandria database", "space_group": "C2/m", "cell": {"a": 14.586, "b": 4.574, "c": 9.629, "beta": 116.16}, "sites": [["Cs", "4i", 0.0561, 0, 0.3282], ["Cs", "4i", 0.357, 0, 0.9507], ["Au", "4i", 0.3482, 0, 0.3313], ["O", "2a", 0, 0, 0]]}}, "values": {"formation_energy_eV_per_atom": -0.677, "energy_above_hull_meV_per_atom": 38, "cohesive_energy_eV_per_atom": 2.45, "band_gap_eV": 0.98, "gap_is_direct": false, "least_direct_gap_eV": 1.15, "density_g_per_cm3": 5.85, "volume_Å3_per_atom": 38.19, "magnetic_order": "none", "formation_energy_with_spin_orbit_eV_per_atom": -0.643, "band_gap_with_spin_orbit_eV": 0.94, "least_direct_gap_with_spin_orbit_eV": 1.11, "dimensions_of_bonding": 3, "is_polar": false, "nearest_neighbours_Å": {"Cs–O": 2.85, "Cs–Au": 3.65}, "neighbours": {"Cs1": "1 O at 2.85 Å and 5 Au (2 at 3.65, 2 at 3.73 and 1 at 3.98 Å)", "Cs2": "2 O at 2.93 Å (100° apart) and 3 Au (1 at 3.68 and 2 at 3.73 Å)", "Au": "8 Cs at 3.65 to 3.98 Å", "O": "6 Cs (2 at 2.85 and 4 at 2.93 Å) [OCs₆ octahedron, angles 80 to 100°]"}, "shortest_distances_of_other_pairs_Å": {"Cs–Cs": 3.78, "Au–Au": 4.0}, "lowest_mixture_of_other_formulas": [{"formula": "Cs6Au4O", "space_group": "P4/mnc", "share_of_atoms": 0.524, "formation_energy_eV_per_atom": -0.594, "structure_is_by_analogy": true}, {"formula": "Cs3AuO", "space_group": "P6_3/mmc", "share_of_atoms": 0.476, "formation_energy_eV_per_atom": -0.85, "structure_is_from": "the Materials Project"}], "energy_above_that_mixture_meV_per_atom": 38}, "notes_on_the_results": {"notes": ["The relaxed crystal is itself among the listed phases, one from Alexandria.", "No moments survive from a start with parallel spins.", "The band gap is indirect, from the zone-boundary point k = (0.5, 0.5, 0) to the zone-boundary point k = (1, 0, −0.5). The least direct gap lies at the zone-boundary point k = (1, 0, −0.5). Here k is in the reciprocal axes of the conventional cell."]}, "run_times": {"relaxation_and_ground_state": ["The learned potential PET-MAD, first guess at the structure, which DFT may not use (7 atoms): 15 s on 4 vCPUs (AMD EPYC).", "Our DFT code, r²SCAN single point, 2 runs (7 atoms): 10 s (24 k-points) and 20 s (36 k-points, spin-polarised) on 4 vCPUs (Intel Xeon).", "Our DFT code, r²SCAN relaxation (7 atoms, 36 k-points, 7 steps): 31 s on 4 vCPUs (Intel Xeon).", "Our DFT code, r²SCAN relaxation (7 atoms, 144 k-points, 2 steps): 9 s on 16 vCPUs (Intel Xeon).", "Our DFT code, r²SCAN single point with band energies, 3 runs (7 atoms, 36 k-points): from 15 s (bands at 22 k-points) to 24 s (bands at 39 k-points) on 4 vCPUs (Intel Xeon), summing to 63 s.", "Our DFT code, r²SCAN+SOC single point with band energies (7 atoms, 24 k-points, bands at 11 k-points): 9 s on 16 vCPUs (Intel Xeon).", "Together these used 14 vCPU-minutes."]}}